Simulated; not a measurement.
{"formula": "LaIr2Zn2", "space_group": "P4/mmm", "property": "vacancy", "of": {"defect": "Ir vacancy", "charge": 0}, "method": {"name": "r²SCAN supercell, relaxed in a fixed cell", "program": "dft", "known_error": "In 25 pure metals the vacancy's energy was 0.3 eV from the measured one on average and up to 1.1 eV off; no alloy or metallic compound was checked, and of magnetic compounds only two oxides, whose O vacancies were 0.3 and 0.9 eV too high."}, "notes": ["It is in a supercell of 50 atoms that repeats every 10.8 Å.", "In the compound the chemical potential of Ir is at most its element's, and wherever it is lower, the vacancy costs less by as much.", "The values leave out spin–orbit coupling."], "values": {"formation_energy_with_its_atom_put_in_its_element_eV": 1.42, "the_same_with_no_atom_moved_eV": 1.66, "element_as": "fcc Ir (space group Fm-3m)", "change_of_net_moment_muB": 0.0}, "structure": {"cell": {"a": 4.098, "c": 5.63}, "sites": [["La", "1a", 0, 0, 0], ["Ir", "2h", 0.5, 0.5, 0.2246], ["Zn", "2e", 0, 0.5, 0.5]], "relaxed_in": "r²SCAN", "starting_structure": "a calculated one from the Alexandria database"}, "ground_state": {"method": "r²SCAN", "program": "dft", "energy_above_hull_meV_per_atom": 40, "magnetic_order": "none"}, "notes_on_the_results": {"notes": ["Relaxing moves the nearest atoms: 1 Ir by 0.11 Å outwards; 4 Zn by 0.05 Å outwards.", "A learned potential (PET-OMat) gave DFT its first guess, and found no other low minimum by pushing the atoms around this vacancy."]}, "run_times": {"this_property": ["The learned potential PET-OMat, relaxations of a supercell with a vacancy (49 atoms, 1 defect position): 27 s on 16 vCPUs (AMD EPYC).", "r²SCAN relaxation in a fixed cell, 2 runs (3×3×3 k-mesh, 5 steps): 33 s (50 atoms) and 41 s (49 atoms) on 16 vCPUs (AMD EPYC).", "r²SCAN single point, 4 runs (49 atoms): from 22 s (3×3×3 k-mesh) to 1.7 min (192 k-points) on 16 vCPUs (AMD EPYC), summing to 3.8 min.", "r²SCAN single point, 2 runs (5 atoms): 5 s (270 k-points) and 15 s (1,920 k-points) on 4 vCPUs (AMD EPYC).", "Together these used 89 vCPU-minutes.", "Its runs, timed or not, include those on the perfect crystal, but not any shared ones behind its element's energy."]}}